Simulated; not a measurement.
{"formula": "MgNi2Sn2", "space_group": "Pmmn", "property": "electric field gradients and quadrupole couplings", "method": {"name": "r²SCAN", "program": "our DFT code", "known_error": "In our tests on 74 crystals, 83 quadrupole couplings of various elements lay typically 10% from the measured ones, and within 25% four times in five, though small ones can be far off."}, "notes": ["The gradients are for atoms at rest. Vzz is the tensor's principal value of largest size. A coupling is the size of eQVzz/h, for the isotope's tabulated quadrupole moment Q (Stone, IAEA, INDC(NDS)-0833, 2021). A site's number counts its element's sites in the structure's order.", "Spin–orbit coupling is left out, which can move the gradients at and beside Sn. In our tests it moved some heavy elements' by next to nothing, and Bi's in Bi₂Se₃ by over half."], "caution": "Some of these results are doubtful; see the notes after them.", "values": {"sites": {"Mg": {"Vzz_1e21_V_per_m2": 1.09, "asymmetry": 0.84, "Vzz_axis": "along a", "isotope": "25Mg", "quadrupole_coupling_size_MHz": 5.25, "highest_NQR_line_MHz": 1.43}, "Ni1": {"Vzz_1e21_V_per_m2": 0.72, "asymmetry": 0.77, "isotope": "61Ni", "quadrupole_coupling_size_MHz": 2.84, "highest_NQR_line_MHz": 1.55}, "Ni2": {"Vzz_1e21_V_per_m2": 1.45, "asymmetry": 0.29, "isotope": "61Ni", "quadrupole_coupling_size_MHz": 5.67, "highest_NQR_line_MHz": 2.87}, "Sn1": {"Vzz_1e21_V_per_m2": -7.2, "asymmetry": 0.16}, "Sn2": {"Vzz_1e21_V_per_m2": -13.2, "asymmetry": 0.1}}}, "structure": {"origin_choice": 2, "cell": {"a": 4.276, "b": 4.4, "c": 9.139}, "sites": [["Mg", "2a", 0.25, 0.25, 0.1705], ["Ni", "2b", 0.25, 0.75, 0.0093], ["Ni", "2b", 0.25, 0.75, 0.3348], ["Sn", "2a", 0.25, 0.25, 0.4929], ["Sn", "2a", 0.25, 0.25, 0.836]], "relaxed_in": "r²SCAN", "starting_structure": "a calculated one from the Alexandria database"}, "ground_state": {"method": "r²SCAN", "program": "our DFT code", "energy_above_hull_meV_per_atom": 6, "magnetic_order": "none"}, "notes_on_the_results": {"notes": ["The gradient at Ni1 and Ni2 is less sure than the known error says. In our repeats of gradients over 0.3 × 10²¹ V/m² that passed our other checks, our DFT code's and VASP's sizes differed by over a quarter at 17 of 48 sites of Ni and 12 of 44 of Ir, against 4% of all others.", "At Ni1, Ni2, Sn1 and Sn2, a coarser mesh of k-points may change the gradient by up to a quarter, or by 0.04 × 10²¹ V/m² where it is small.", "Where the asymmetry is near 1, Vzz's sign and axis say little."]}, "run_times": {"this_property": ["Our DFT code, r²SCAN single point with electric field gradients, 2 runs (10 atoms): 15 s (1,100 k-points) and 27 s (2,310 k-points) on 16 vCPUs (AMD EPYC)."]}}